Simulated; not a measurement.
{"material": "amorphous Zn₆₄In₂₂Zr₁₄ oxide", "nominal_atomic_percent": {"In": 9.78, "O": 55.56, "Zn": 28.44, "Zr": 6.22}, "how_its_cells_were_made": "The learned potential PET-MAD-S 1.6 cooled 6 melts of about 101 atoms (starting temperature 2800 to 3100 K) at 65 to 200 K/ps, with its pressure corrected to DFT's, to 45% of their starting temperature, and then to 300 K in a few ps. VASP, in r²SCAN+rVV10 without spin, then relaxed each glass's atoms and volume at 0 K. Springs kept the hot anions from pairing. So fast a quench leaves more disorder than a real glass has, and the composition may really crystallise or unmix.", "cell": "Number 1 of 6. One cell's values scatter about the glass's.", "atoms_in_the_cell": {"In": 10, "O": 55, "Zn": 28, "Zr": 6}, "structure": {"method": "A learned potential's quench, last relaxed in r²SCAN+rVV10 by our DFT code.", "cubic_cell_side_angstrom": 10.741, "positions_angstrom": {"In": [[7.9, 10.44, 10.71], [5.98, 0.14, 2.66], [8.38, 8.31, 2.73], [1.88, 7.87, 7.8], [5.89, 5.72, 2.61], [10.49, 10.65, 8.47], [6.67, 3.02, 0.82], [9.42, 4.73, 2.11], [9.97, 7.93, 10.5], [4.45, 5.91, 10.21]], "O": [[8.97, 6.84, 6.16], [0.02, 5.11, 6.72], [9.38, 9.5, 1.15], [9.44, 0.02, 6.6], [10.16, 2.69, 1.75], [4.91, 1.64, 1.45], [3.86, 9.56, 0.82], [9.09, 9.0, 8.8], [10.26, 7.91, 3.65], [7.12, 4.13, 6.06], [1.09, 1.37, 7.96], [2.25, 6.46, 6.32], [5.74, 1.61, 4.16], [6.73, 8.32, 6.95], [7.85, 5.63, 8.64], [9.51, 0.84, 10.03], [1.48, 9.54, 8.99], [2.41, 2.99, 3.09], [1.61, 0.8, 0.85], [3.11, 4.43, 0.22], [9.45, 3.16, 8.28], [5.97, 5.01, 0.62], [0.85, 3.59, 9.75], [8.58, 4.14, 0.24], [9.73, 5.23, 4.08], [2.52, 4.07, 7.81], [0.16, 6.71, 9.11], [6.75, 9.24, 1.6], [4.07, 3.4, 5.63], [7.16, 6.86, 3.74], [0.62, 2.7, 5.54], [7.35, 4.02, 2.74], [3.94, 6.72, 1.88], [1.0, 8.37, 0.96], [5.02, 9.4, 3.91], [4.81, 6.56, 5.33], [2.78, 7.0, 9.59], [3.73, 1.37, 9.26], [0.28, 8.42, 6.23], [3.64, 9.27, 7.22], [8.78, 6.76, 1.14], [4.42, 4.47, 3.15], [1.76, 6.04, 3.74], [6.8, 2.68, 9.47], [0.71, 5.39, 1.37], [6.11, 0.65, 6.97], [7.91, 9.37, 4.78], [8.49, 1.64, 4.5], [6.03, 7.31, 9.94], [5.02, 5.4, 8.19], [7.58, 1.17, 1.51], [0.11, 0.32, 3.44], [2.41, 8.84, 4.01], [3.11, 0.83, 5.83], [6.16, 10.26, 9.57]], "Zn": [[7.14, 3.06, 4.46], [2.82, 3.07, 9.51], [3.47, 0.76, 0.41], [7.5, 0.43, 5.62], [1.09, 1.9, 2.32], [0.44, 10.19, 1.48], [10.24, 1.23, 5.27], [5.49, 8.85, 0.09], [3.62, 9.84, 5.25], [6.11, 8.07, 4.99], [5.5, 9.6, 7.77], [7.55, 5.91, 10.54], [0.72, 7.11, 2.35], [3.75, 8.59, 2.52], [2.73, 0.3, 7.83], [4.89, 1.71, 5.99], [7.53, 3.75, 7.96], [3.14, 7.16, 4.66], [4.4, 2.59, 3.1], [0.57, 9.41, 4.42], [1.34, 5.52, 10.17], [6.41, 6.77, 8.03], [8.01, 5.51, 5.07], [5.66, 1.33, 8.9], [9.56, 5.9, 7.97], [9.1, 1.35, 2.71], [2.47, 8.71, 10.51], [2.41, 2.48, 5.04]], "Zr": [[2.69, 4.92, 2.22], [8.8, 8.76, 6.62], [9.86, 2.8, 10.27], [0.2, 6.4, 5.22], [3.91, 5.1, 6.61], [0.62, 3.32, 7.47]]}}, "density": {"method": "The volume that VASP's r²SCAN+rVV10 gave after the learned potential's quench.", "known_error": "It was 4% from the measured density (root mean square) in 45 oxide glasses and dense films.", "g_per_cm3": 5.9}, "thermal_conductivity": {"method": "Calculated by the harmonic theory of Allen and Feldman, in r²SCAN+rVV10 without spin, by our plane-wave PAW DFT code. That relaxed the cell's atoms again at its volume, to 0.003 eV/Å, and found its force constants by perturbation theory, at 500 eV and Γ. They were interpolated to 4×4×4 wavevectors, with the long-ranged forces of the Born charges. A mode's diffusivity sums its couplings to the others by the heat flux, and we gave that sum's delta function a Gaussian's standard deviation of 0.98 meV, which is four spacings of the lower half of the modes. The modes have Bose–Einstein statistics, and the structure is frozen at every temperature. Anharmonicity, the long free paths of sound waves, any electrons' heat and a film's interfaces are left out.", "known_error": "It usually reads low, and it failed its check on films. For about 55 bulk oxide glasses at room temperature, it gave a median 0.8 of the measured value, and 0.65 to 1.1 for eight in ten. About a quarter of those were measured as diffusivities, which we multiplied by our own heat capacities. For 19 oxide and nitride films the median was 0.8 too, but that range was 0.5 to 1.6, and it predicted the changes between one laboratory's films no better than assuming none. In–Zn and In–Ga–Zn oxides read 0.45 to 0.75, and no oxide of Hf or Zr could be checked. Other temperatures are nearly unchecked, and the cold values can be much lower still, as Si₃N₄'s was at 100 K.", "at_300_k_w_per_m_k": 0.829, "along_x_y_and_z_at_300_k_w_per_m_k": [0.848, 0.807, 0.832], "by_temperature_w_per_m_k": {"100 K": 0.48, "150 K": 0.624, "200 K": 0.72, "250 K": 0.785, "300 K": 0.829, "400 K": 0.881, "500 K": 0.909, "600 K": 0.926}}, "dielectric_response": {"method": "Perturbation theory in r²SCAN+rVV10 by our DFT code, on a shifted 2×2×2 mesh, with the ions' part from the harmonic modes at Γ. One soft mode can dominate that part in a cell.", "known_error": "These weren't themselves checked against measurements. In 356 oxide cells both constants were a median 2% above those of a method in VASP, whose static constant erred by about 25% against measured oxides. That one was 1.6 to 1.8 times too high for five of nine films with much La or Zr, and only 0.4 to 0.6 of the four highest measured constants, those of Nb₂O₅, SrTa₂O₆, LaLuO₃ and a bismuth borate.", "electronic_dielectric_constant": 4.38, "static_dielectric_constant": 15.1, "mean_born_charges_e": {"In": 3.28, "O": -2.22, "Zn": 2.11, "Zr": 5.0}}, "notes_on_the_results": {"remarks": ["2 of the 6 melts showed Bragg peaks at first, and ended amorphous only when cooled again, faster."]}, "run_times": ["r²SCAN+rVV10 relaxation, perturbation theory with a field and Allen–Feldman sums in our DFT code (99 atoms): 680 s on 16 vCPUs (AMD EPYC)."]}